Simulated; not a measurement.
{"formula": "Ti4SiC2", "space_group": "Cmcm", "property": "vacancy", "of": {"defect": "Ti vacancy", "site": ["Ti", "4c", 0, 0.4197, 0.25], "charge": 0}, "method": {"name": "r²SCAN supercell, relaxed in a fixed cell", "program": "dft", "known_error": "In 25 pure metals the vacancy's energy was 0.3 eV from the measured one on average and up to 1.1 eV off; no alloy or metallic compound was checked, and of magnetic compounds only two oxides, whose O vacancies were 0.3 and 0.9 eV too high."}, "notes": ["It is in a supercell of 70 atoms that repeats every 9.4 Å.", "In the compound the chemical potential of Ti is at most its element's, and wherever it is lower, the vacancy costs less by as much.", "An element's sites are numbered in the order in which the structure lists them."], "caution": "Some of these results are doubtful; see the notes after them.", "values": {"formation_energy_with_its_atom_put_in_its_element_eV": 3.77, "the_same_with_no_atom_moved_eV": 4.29, "element_as": "ω-Ti (space group P6/mmm, lower in r²SCAN than its usual form)", "change_of_net_moment_muB": null}, "structure": {"cell": {"a": 3.14, "b": 10.388, "c": 10.898}, "sites": [["Ti", "4a", 0, 0, 0], ["Ti", "4c", 0, 0.4197, 0.25], ["Ti", "8f", 0, 0.2623, 0.6062], ["Si", "4c", 0, 0.1097, 0.25], ["C", "8f", 0, 0.365, 0.0606]], "relaxed_in": "r²SCAN", "starting_structure": "a calculated one from the Alexandria database"}, "ground_state": {"method": "r²SCAN", "program": "dft", "energy_above_hull_meV_per_atom": 47, "magnetic_order": "none"}, "notes_on_the_results": {"notes": ["Of the sites that DFT relaxed, the cheapest is Ti2.", "Relaxing moves the nearest atoms: 2 C by 0.12 Å outwards; 2 Si by 0.28 Å inwards.", "A learned potential (PET-OMat) gave DFT its first guesses, and found no other low minimum by pushing the atoms around this vacancy. Also relaxed: Ti3, 0.85 eV higher (its largest move is Si's 0.30 Å). That comparison is only on the relaxation's coarser k-points. A further site was relaxed only with that potential, which puts Ti1 higher, though it can misrank them.", "It came out with a moment of 1.1 μB, which isn't settled, since r²SCAN gives false moments to some non-magnetic metals."]}, "run_times": {"this_property": ["The learned potential PET-OMat, relaxations of a supercell with a vacancy (69 atoms, 3 defect positions): 33 s on 16 vCPUs (AMD EPYC).", "r²SCAN relaxation in a fixed cell, 4 runs (16 k-points): from 32 s (69 atoms, 5 steps) to 60 s (69 atoms, spin-polarised, 4 steps) on 16 vCPUs (AMD EPYC), summing to 2.8 min.", "r²SCAN single point, 8 runs: from 14 s (14 atoms, 900 k-points) to 5.1 min (69 atoms, 180 k-points, spin-polarised) on 16 vCPUs, summing to 11 min.", "r²SCAN single point (14 atoms, 80 k-points): 7 s on 4 vCPUs (AMD EPYC).", "Together these used 3.7 vCPU-hours.", "Its runs, timed or not, include those on the perfect crystal, but not any shared ones behind its element's energy."]}}